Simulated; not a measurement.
{"formula": "Sr11Ru4O24", "space_group": "I4_1/a", "property": "relaxed structure and formation energy", "method": {"name": "r²SCAN", "program": "dft", "known_error": "On oxides and halides in our tests, it missed measured formation enthalpies by 0.07 eV per atom and volumes by 1% on average. Its competing phases and elements may have used one too. Put on one zero, their energies agreed within 0.13 meV per atom in nine of ten, but about one magnetic run in fifty ended in another state."}, "notes": ["A learned potential took the relaxation's first steps, and DFT finished it. No distortion of lower symmetry was looked for, except any that an order of spins or orbitals brings, so the crystal may be unstable against one.", "The hull is built from a list of measured and predicted phases of these elements, in the same method. Most of those were relaxed by a learned potential and then loosely by DFT, which in a few left the potential's cell as it was.", "In our tests the cohesive energies of 22 transition metals missed by 0.4 eV per atom on average, and a compound carries its elements' errors in proportion.", "A label such as Sr1 counts that element's sites, in the structure's order.", "The formation energy is relative to fcc Sr (ferromagnetic in r²SCAN, unlike the real metal; the moments lower that metal by about 8 meV per Sr atom), hcp Ru and O₂ molecules.", "Our list of phases has no other structure of this formula, so none was compared.", "The calculation leaves out spin–orbit coupling, which is strong on Ru, and can change or remove the moments, and with them the order and any gap.", "r²SCAN can choose the wrong magnetic order, or give one to a crystal that really has none."], "caution": "Some of these results are doubtful; see the notes after them.", "values": {"formation_energy_eV_per_atom": -2.259, "energy_above_hull_meV_per_atom": 8, "cohesive_energy_eV_per_atom": 5.16, "band_gap_eV": 0.17, "gap_is_direct": false, "least_direct_gap_eV": 0.19, "density_g_per_cm3": 5.36, "volume_Å3_per_atom": 13.91, "magnetic_order": "antiferromagnetic", "kind_of_order_is_decided_in_this_method": false, "net_moment_μB_per_formula_unit": 0.0, "dimensions_of_bonding": 3, "is_polar": false, "nearest_neighbours_Å": {"Ru–O": 1.86, "Sr–O": 2.37}, "neighbours": {"Sr1": "12 O (4 at 2.65, 4 at 2.91 and 4 at 3.11 Å) [SrO₁₂ cuboctahedron]", "Sr2": "8 O at 2.57 to 2.71 Å [2 more O at 3.20 Å]", "Sr3": "8 O at 2.37 to 2.88 Å", "Sr4": "9 O at 2.49 to 2.93 Å", "Ru1": "6 O (2 at 1.88, 2 at 1.91 and 2 at 1.99 Å) [RuO₆ octahedron]", "Ru2": "6 O (2 at 1.86 and 4 at 1.90 Å) [RuO₆ octahedron]", "O1 and O4": "1 Ru at 1.90 to 1.91 Å and 4 Sr at 2.49 to 2.88 Å", "O2 and O3": "1 Ru at 1.86 to 1.90 Å and 3 Sr at 2.37 to 2.64 Å", "O5": "1 Ru at 1.88 Å and 5 Sr at 2.45 to 2.93 Å", "O6": "1 Ru at 1.99 Å and 5 Sr (4 at 2.57 to 2.69 and 1 at 3.11 Å)"}, "shortest_distances_of_other_pairs_Å": {"Sr–Ru": 3.24, "Sr–Sr": 3.46}, "lowest_mixture_of_other_formulas": [{"formula": "Sr4Ru2O9", "space_group": "P321", "share_of_atoms": 0.769, "formation_energy_eV_per_atom": -2.319, "structure_is_from": "the Materials Project"}, {"formula": "SrO2", "space_group": "C2/c", "share_of_atoms": 0.231, "formation_energy_eV_per_atom": -2.097, "structure_is_from": "OQMD"}], "energy_above_that_mixture_meV_per_atom": 8}, "structure": {"origin_choice": 2, "cell": {"a": 11.669, "c": 15.93}, "sites": [["Sr", "4a", 0, 0.25, 0.125], ["Sr", "8e", 0, 0.25, 0.3616], ["Sr", "16f", 0.0252, 0.0378, 0.7183], ["Sr", "16f", 0.204, 0.0124, 0.1376], ["Ru", "8c", 0, 0, 0], ["Ru", "8d", 0, 0, 0.5], ["O", "16f", 0.0135, 0.4765, 0.1181], ["O", "16f", 0.0767, 0.4225, 0.5851], ["O", "16f", 0.096, 0.1271, 0.4766], ["O", "16f", 0.1047, 0.4377, 0.4213], ["O", "16f", 0.1142, 0.1132, 0.9975], ["O", "16f", 0.1212, 0.3827, 0.9812]], "relaxed_in": "r²SCAN", "before_relaxation": {"source": "a guess, made by putting other elements into another crystal's structure, and relaxing or resizing it with learned potentials", "space_group": "I4_1/a", "origin_choice": 2, "cell": {"a": 11.664, "c": 16.026}, "sites": [["Sr", "4a", 0, 0.25, 0.125], ["Sr", "8e", 0, 0.25, 0.363], ["Sr", "16f", 0.0267, 0.041, 0.717], ["Sr", "16f", 0.2037, 0.0122, 0.1388], ["Ru", "8c", 0, 0, 0], ["Ru", "8d", 0, 0, 0.5], ["O", "16f", 0.0115, 0.4704, 0.1184], ["O", "16f", 0.0782, 0.4238, 0.5871], ["O", "16f", 0.0944, 0.129, 0.4756], ["O", "16f", 0.1086, 0.4378, 0.4242], ["O", "16f", 0.115, 0.1114, 0.9935], ["O", "16f", 0.1186, 0.3837, 0.9799]]}}, "notes_on_the_results": {"notes": ["Through its 8 to 12 O, each Sr shares faces with 3 to 10 Sr and 0 to 4 Ru, edges with 0 to 6 Sr and 0 to 4 Ru, and corners with 4 to 8 Sr and 0 to 4 Ru. Through its 6 O, Ru1 shares faces with 6 Sr, edges with 2 Sr, and corners with 6 Sr. Through its 6 O, Ru2 shares edges with 8 Sr, and corners with 4 Sr.", "The SrO₂ in the mixture lies 9 meV per atom below a measured form, which is in space group I4/mmm (COD 1010114).", "The relaxed crystal is itself among the listed phases, one built by analogy with a form of Sr₁₁Os₄O₂₄.", "The magnetic order is undecided, since the lowest states are too close to rank with confidence.", "The band gap is indirect, from the zone-boundary point k = (0.5, 0.5, 0) to Γ. The least direct gap lies at the zone-boundary point k = (0.5, 0.5, 0). Here k is in the reciprocal axes of the conventional cell.", "Without a U, the gap in r²SCAN of a compound with moments on an open d shell can be several times too narrow."]}, "run_times": {"relaxation_and_ground_state": ["The learned potential PET-MAD, first guess at the structure, which DFT may not use (78 atoms): 25 s on 4 vCPUs (AMD EPYC).", "r²SCAN single point, 46 runs: from 23 s (78 atoms, 3×3×3 k-mesh, light settings) to 6.3 min (78 atoms, 4×4×4 k-mesh, spin-polarised) on 16 vCPUs, summing to 85 min.", "r²SCAN relaxation, 3 runs (78 atoms, spin-polarised): from 3.3 min (16 k-points, 4 steps) to 4.2 min (4×4×4 k-mesh, 7 steps) on 16 vCPUs (AMD EPYC), summing to 11 min.", "r²SCAN single point with band energies, 2 runs (78 atoms, 4×4×4 k-mesh, spin-polarised): 11 min (bands at 119 k-points) and 14 min (bands at 62 k-points) on 16 vCPUs (AMD EPYC).", "Together these used 32 vCPU-hours."]}}